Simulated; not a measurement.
{"formula": "Sc(TeO3)F", "space_group": "Pnna", "property": "lattice thermal conductivity", "of": {"temperature_K": 600}, "method": {"name": "the phonons' Boltzmann equation with three-phonon, four-phonon and isotope scattering, and wave-like tunnelling between branches, on forces from r²SCAN", "program": "The DFT code, phono3py 4.13 and FourPhonon 1.3, with our own scripts for the force constants", "known_error": "In our test of r²SCAN near 300 K on 7 crystals with such strongly damped phonons, it was typically a factor of 1.4 from the measured value, and mostly too low."}, "notes": ["The conductivity is a mean over directions, for the perfect lattice as it is at 0 K, whether or not that survives to this temperature.", "The force constants were fitted to the forces in 36 randomly displaced supercells, with Born charges found by perturbation theory with r²SCAN.", "The strongest bonds set the cubic forces' share, which says little of a loosely held atom.", "The carriers' medians are weighted by the heat that each mode carries, and that of the free path needn't be the product of the other two. These medians follow whichever modes still carry the heat, so more scattering can raise them.", "Branches are counted from the lowest at each wavevector.", "The phonons' mesh has 105 wavevectors, and a listed mode's share of the heat is that of all its equivalent wavevectors together. The modes nearest Γ also stand for the longer waves that the mesh misses, so their shares, and those of the lowest frequencies, depend on the mesh. The four-phonon rates are sampled at random, so the lifetime and share of a mode that is scattered mostly that way can be far off.", "Tunnelling between branches is in the conductivity, and is left out of the shares of the heat and of the medians.", "Wavevectors q are in the reciprocal axes of the conventional cell.", "The values leave out spin–orbit coupling.", "The remaining notes are on the crystal's structure and ground state.", "The gap in r²SCAN is typically 20 to 30% too narrow, by our tests."], "caution": "Some of these results are doubtful; see the notes after them.", "values": {"conductivity_W_per_m_K": 1.7, "conductivity_by_axis_W_per_m_K": {"a": 1.7, "b": 1.5, "c": 1.8}, "isotopically_pure_conductivity_W_per_m_K": 1.7, "conductivity_in_100_nm_grains_W_per_m_K": 1.6, "conductivity_by_axis_within_one_100_nm_grain_W_per_m_K": {"a": 1.6, "b": 1.4, "c": 1.8}, "frequency_below_which_heat_is_carried_in_100_nm_grains_cm-1": {"50%": 76, "90%": 373}, "percent_of_heat_by_the_lowest_three_branches_in_100_nm_grains": 30, "lattice_thermal_diffusivity_mm2_per_s": 0.64, "isochoric_heat_capacity_MJ_per_m3_K": 2.61, "heat_carriers": {"median_free_path_nm": 3.0, "median_speed_km_per_s": 2.2, "median_lifetime_ps": 1.5, "percent_of_heat_capacity_that_carries_half_the_heat": 2.3}, "frequency_below_which_heat_is_carried_cm-1": {"50%": 67, "90%": 363}, "percent_of_heat_by_frequency_cm-1": {"0 to 100": 63, "100 to 200": 12, "200 to 300": 8, "300 to 400": 9, "400 to 500": 2, "500 to 600": 1, "over 600": 5}, "percent_of_heat_by_branch": {"1": 12, "2": 11, "3": 10, "4": 11, "5": 5, "6": 2, "7 to 144": 48}, "modes_that_carry_the_most_heat": [{"branch": 3, "at": "q = (0, 1/3, 0)", "equivalent_wavevectors": 2, "frequency_cm-1": 16, "speed_km_per_s": 3.1, "lifetime_ps": 52, "percent_of_heat": 6.0}, {"branch": 4, "at": "q = (0, 1/3, 0)", "equivalent_wavevectors": 2, "frequency_cm-1": 27, "speed_km_per_s": 5.1, "lifetime_ps": 18, "percent_of_heat": 5.3}, {"branch": 1, "at": "q = (0, 0, 1/7)", "equivalent_wavevectors": 2, "frequency_cm-1": 27, "speed_km_per_s": 3.0, "lifetime_ps": 13, "percent_of_heat": 3.0}, {"branch": 2, "at": "q = (0, 0, 1/7)", "equivalent_wavevectors": 2, "frequency_cm-1": 30, "speed_km_per_s": 3.2, "lifetime_ps": 9.6, "percent_of_heat": 2.4}, {"branch": 2, "at": "q = (1/5, 0, 0)", "equivalent_wavevectors": 2, "frequency_cm-1": 34, "speed_km_per_s": 2.5, "lifetime_ps": 8.2, "percent_of_heat": 1.9}, {"branch": 5, "at": "q = (0, 0, 1/7)", "equivalent_wavevectors": 2, "frequency_cm-1": 45, "speed_km_per_s": 4.8, "lifetime_ps": 1.6, "percent_of_heat": 1.7}, {"branch": 1, "at": "q = (1/5, 1/3, 1/7)", "equivalent_wavevectors": 8, "frequency_cm-1": 42, "speed_km_per_s": 2.6, "lifetime_ps": 2.6, "percent_of_heat": 1.6}, {"branch": 2, "at": "q = (1/5, 0, 1/7)", "equivalent_wavevectors": 4, "frequency_cm-1": 41, "speed_km_per_s": 2.6, "lifetime_ps": 4.2, "percent_of_heat": 1.5}], "heat_capacity_weighted_anharmonic_linewidth_percent_of_frequency": 6.3, "cubic_forces_at_classical_thermal_displacements_percent_of_harmonic": 24, "four_phonon_percent_of_heat_carrying_phonons_scattering": 17, "tunnelling_percent_of_conductivity": 50}, "structure": {"cell": {"a": 5.796, "b": 22.125, "c": 5.538}, "sites": [["Sc", "4c", 0.25, 0, 0.1776], ["Sc", "4d", 0.072, 0.25, 0.25], ["Te", "8e", 0.2067, 0.6076, 0.8046], ["O", "8e", 0.0455, 0.1606, 0.3508], ["O", "8e", 0.0561, 0.5505, 0.5948], ["O", "8e", 0.1367, 0.5608, 0.0749], ["F", "8e", 0.1849, 0.7315, 0.5019]], "relaxed_in": "r²SCAN", "starting_structure": "a measured one from the Crystallography Open Database"}, "ground_state": {"method": "r²SCAN", "program": "dft", "energy_above_hull_meV_per_atom": 0, "magnetic_order": "none"}, "notes_on_the_results": {"notes": ["The conductivity would be 17% higher without four-phonon scattering, and 4% lower in the relaxation-time approximation.", "Our own correction for the longest sound waves, which phono3py's mesh samples poorly, gives 3% of the conductivity.", "The grains' walls are taken to scatter every phonon. The conductivity in grains includes 0.83 W/(m K) of tunnelling, which was calculated again with the walls' scattering added to the modes' widths. The values by axis within one grain include tunnelling.", "Tunnelling isn't calculated again for the mean values without four-phonon scattering and with one isotope of each element, but is held at 0.83 W/(m K).", "By the fitted force constants, the lowest optical mode at Γ is 9 cm⁻¹, with 61% of its kinetic energy on F and 25% on Te; and the lowest mode of the waves that double the cell, at q = (0, 1/2, 0), is 8 cm⁻¹, with 41% of its kinetic energy on F, 36% on Te, 13% on O and 10% on Sc. Under 40 cm⁻¹ the fit can be off by tens of cm⁻¹, and can hide a weak instability. A mode can be low because its atoms are heavy, so these shares needn't show which atom is held most loosely.", "At 600 K its phonons are strongly damped. Heat then also shifts their frequencies, which is left out, and can change the value by a third or more.", "In its harmonic spectrum, by frozen waves, a mode at Γ or on the zone's boundary is too soft, beside the calculation's noise, to be sure of its frequency or that it's real."]}, "run_times": {"this_property": ["Drawing of randomly displaced supercells: 4 s on 4 vCPUs (AMD EPYC).", "r²SCAN single point, 40 runs: from 14 s (144 atoms, 2 k-points) to 92 s (240 atoms, 3 k-points) on 16 vCPUs, summing to 28 min.", "r²SCAN DFPT permittivity and Born charges with their ground state (48 atoms, 18 k-points, further k-points of its own for the field's response): 89 s on 16 vCPUs (AMD EPYC).", "phono3py and FourPhonon, phonon Boltzmann transport with three-phonon scattering and randomly sampled four-phonon processes, after a fit of force constants to given forces (48 atoms, 105 three-phonon q-points): 15 min on 16 vCPUs (AMD EPYC).", "Together these used 12 vCPU-hours."]}}